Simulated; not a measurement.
{"formula": "La2IrGa12", "space_group": "P4/nbm", "property": "electric field gradients and quadrupole couplings", "method": {"name": "r²SCAN", "program": "dft", "known_error": "These runs use's own PAW data, which differ from the ground state's."}, "notes": ["The gradients are for atoms at rest. Vzz is the tensor's principal value of largest size. A coupling is the size of eQVzz/h, for the isotope's tabulated quadrupole moment Q (Stone, IAEA, INDC(NDS)-0833, 2021). A site's number counts its element's sites in the structure's order.", "Spin–orbit coupling is left out, which can move the gradients at and beside Ir. In our tests it moved some heavy elements' by next to nothing, and Bi's in Bi₂Se₃ by over half."], "caution": "Some of these results are doubtful; see the notes after them.", "structure": {"origin_choice": 2, "cell": {"a": 6.11, "c": 15.724}, "sites": [["La", "4h", 0.75, 0.25, 0.2416], ["Ir", "2c", 0.75, 0.25, 0], ["Ga", "4g", 0.25, 0.25, 0.1838], ["Ga", "4g", 0.25, 0.25, 0.3404], ["Ga", "8m", -0.0001, 1.0001, 0.0853], ["Ga", "8m", 0.0498, 0.9502, 0.4263]], "relaxed_in": "r²SCAN", "starting_structure": "a calculated one from the Alexandria database"}, "values": {"sites": {"La": {"Vzz_1e21_V_per_m2": 2.47, "asymmetry": 0.58, "isotope": "139La", "quadrupole_coupling_size_MHz": 12.3, "highest_NQR_line_MHz": 2.54}, "Ir": {"Vzz_1e21_V_per_m2": 2.14, "asymmetry": 0.0, "Vzz_axis": "along c", "isotope": "191Ir", "quadrupole_coupling_size_MHz": 42.2, "highest_NQR_line_MHz": 21.1}, "Ga1": {"Vzz_1e21_V_per_m2": -0.68, "asymmetry": 0.0, "isotope": "69Ga", "quadrupole_coupling_size_MHz": 2.82, "highest_NQR_line_MHz": 1.41}, "Ga2": {"Vzz_1e21_V_per_m2": -1.91, "asymmetry": 0.0, "isotope": "69Ga", "quadrupole_coupling_size_MHz": 7.88, "highest_NQR_line_MHz": 3.94}, "Ga3": {"Vzz_1e21_V_per_m2": 10.6, "asymmetry": 0.32, "isotope": "69Ga", "quadrupole_coupling_size_MHz": 43.8, "highest_NQR_line_MHz": 22.3}, "Ga4": {"Vzz_1e21_V_per_m2": -10.3, "asymmetry": 0.86, "isotope": "69Ga", "quadrupole_coupling_size_MHz": 42.7, "highest_NQR_line_MHz": 23.8}}}, "ground_state": {"method": "r²SCAN", "program": "dft", "energy_above_hull_meV_per_atom": 4, "magnetic_order": "none"}, "notes_on_the_results": {"notes": ["At Ir, a coarser mesh of k-points changes the gradient by 8%.", "By Löwdin's projections in the DFT code, Ir's d orbitals hold 8.16 electrons, and dxy + dx²−y² − (dxz + dyz)/2 − dz² is −0.01, with z along the axis of Vzz. These counts move charge from anions to cations, so they compare only between sites with like neighbours, and to about 0.03 electron. A positive imbalance makes Vzz more positive, but uneven p orbitals, which aren't counted, often outweigh it.", "The gradient at Ir is less sure than the known error says.", "At La, Ga1, Ga2, Ga3 and Ga4, a coarser mesh of k-points may change the gradient by up to a quarter, or by 0.04 × 10²¹ V/m² where it is small.", "Where the asymmetry is near 1, Vzz's sign and axis say little."]}, "run_times": {"this_property": ["r²SCAN single point with electric field gradients (30 atoms, 196 k-points): 4.5 min on 4 vCPUs (Intel Xeon).", "r²SCAN single point with electric field gradients on a coarser k-mesh as a check (30 atoms, 100 k-points): 41 s on 4 vCPUs (Intel Xeon).", "r²SCAN single point (30 atoms, 144 k-points): 55 s on 16 vCPUs (Intel Xeon).", "Together these used 35 vCPU-minutes."]}}